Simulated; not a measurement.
{"formula": "CuGaSe2", "space_group": "I-42d", "property": "point defect", "of": {"defect": "Se vacancy"}, "method": {"name": "DD-RSH-CAM supercell at one k-point, with the atoms relaxed from where r²SCAN left them after a search in PBEsol, and corrected for its size, with r²SCAN's changes of energy in a larger supercell of 128 atoms", "program": "VASP 6.6.1, with our DFT code for the band gap and the permittivities, and pydefect 0.10.1 for the correction", "known_error": "Seven anion vacancies' levels were 0.2 eV from measured ones on average; those tests had no larger supercell and no relaxation in the hybrid."}, "notes": ["Charges from +2 to −2 were calculated, in a supercell of 48 atoms whose images lie 10.5 Å apart. There, at one mean-value k-point, away from Γ, VASP relaxed 13 defect structures with PBEsol, and then, with r²SCAN, the best at each charge that the defect held. A relaxation stops, often at its first step in the second functional, once it is predicted to gain under 4 meV more in the first or 8 meV in the second, and that gain is counted. One that runs out of steps may have up to 50 meV left. The size correction (after Kumagai and Oba) uses a static permittivity of 11.7 to 12.5 by axis.", "Only the nearest neighbours are listed, so longer bonds may be left out.", "The remaining notes are on the crystal's structure and ground state.", "r²SCAN puts Cu's and Ag's filled d levels too high, so such a compound's gap is typically 0.6 to 1.1 eV too narrow, and can close."], "caution": "Some of these results are doubtful; see the notes after them.", "values": {"host_band_gap_eV": 2.01, "stable_charges": [2, 0, -1, -2], "transition_levels": [{"charges": "+2/0", "above_valence_band_eV": 0.53, "below_conduction_band_eV": 1.48}, {"charges": "0/-1", "above_valence_band_eV": 1.62, "below_conduction_band_eV": 0.39}, {"charges": "-1/-2", "above_valence_band_eV": 1.73, "below_conduction_band_eV": 0.27}], "capture_of_a_carrier": {"charge_before": -1, "captures": "hole", "zero_phonon_line_eV": 1.62, "relaxation_energy_eV": 0.65, "mean_phonon_energy_meV": null, "huang_rhys_factor": null, "classical_barrier_to_nonradiative_capture_eV": null, "emission_peak_if_radiative_eV": 0.97, "emission_width_at_300_K_eV": 0.44}}, "structure": {"cell": {"a": 5.608, "c": 11.099}, "sites": [["Cu", "4a", 0, 0, 0], ["Ga", "4b", 0, 0, 0.5], ["Se", "8d", 0.2464, 0.25, 0.125]], "relaxed_in": "r²SCAN", "starting_structure": "a measured one from the Crystallography Open Database"}, "ground_state": {"method": "r²SCAN", "program": "our DFT code", "energy_above_hull_meV_per_atom": 0, "magnetic_order": "none"}, "notes_on_the_results": {"notes": ["VASP then relaxed the perfect cell and five of the defect's structures in DD-RSH-CAM, on the same lattice. The perfect cell's atoms moved by up to 0.09 Å, which gained 0.29 eV, and the defect's structures were given the same moves beforehand. The valence-band top is the perfect cell's highest level, moved by r²SCAN's step from its k-point to the true top. The gap of 2.01 eV is DD-RSH-CAM's by our DFT code on r²SCAN's structure, plus the 0.13 eV by which relaxing widened it at the cell's k-point. DD-RSH-CAM's share of exact exchange falls from 100% at short range to 10% at long range, which is the inverse of the crystal's electronic permittivity, and is half way between at 0.4 Å. In our tests DD-RSH-CAM gives Cu₂O its measured gap, but makes those of CuCl, CuBr and CuI 0.5 to 0.8 eV too wide.", "With r²SCAN, VASP also relaxed the states that are stable or nearly so in a larger supercell, of 128 atoms whose images lie 15.8 Å apart, and corrected them likewise. That changed their energies by +0.03 eV at +2, +0.03 eV at +1, +0.08 eV at 0, −0.02 eV at −1 and 0.00 eV at −2. DD-RSH-CAM wasn't run in that cell, and its energies at those charges are given the same changes.", "As the Fermi level rises through the gap, the defect's charge goes from +2 to 0, then −1, then −2. (+2/0) lies 0.53 eV above the valence-band top and 1.48 eV below the conduction-band bottom. It takes more than one electron at once (negative U), and there the charge +1 lies 0.97 eV higher. (0/−1) lies 1.62 eV above the valence-band top and 0.39 eV below the conduction-band bottom. (−1/−2) lies 1.73 eV above the valence-band top and 0.27 eV below the conduction-band bottom.", "Counting from the valence-band top, the study from r²SCAN's energies, in HSE06's gap of 1.3 eV, has (+2/0) at 0.13 eV; (0/−1) at 1.09 eV; (−1/−2) at 1.34 eV. That puts (+2/0) 1.22 eV, (0/−1) 0.26 eV and (−1/−2) 0.01 eV below HSE06's conduction-band bottom.", "At a charge of +2, its 2 nearest Ga (at first 2.41 Å away) move about 0.65 Å outwards, and its 2 nearest Cu (at first 2.43 Å away) move about 0.55 Å outwards. At a charge of 0, its 2 nearest Ga (at first 2.41 Å away) move about 0.5 Å inwards, and its 2 nearest Cu (at first 2.43 Å away) move about 0.45 Å outwards. At a charge of −1, with one unpaired electron and 49% of the atoms' spin on two Ga and one Se, one Cu atom nearby moves 1.2 Å towards the site, and then has 2 Ga at 2.57 to 2.75 Å, 1 Cu at 2.58 Å and 3 Se at 2.77 to 3.01 Å, while one other Cu atom moves 0.7 Å towards the site. At a charge of −2, one Cu atom nearby moves 1.2 Å towards the site, and then has 2 Ga at 2.44 to 2.74 Å, 1 Cu at 2.61 Å and 2 Se at 2.81 Å, while one other Cu atom moves 0.8 Å towards the site.", "The defect's own relaxation in DD-RSH-CAM gained 0.08 eV at +2, 0.22 eV at +1, 0.09 eV at 0, 0.13 eV at −1 and 0.10 eV at −2.", "At a charge of −1 the defect can capture a hole from the valence-band top, which frees 1.62 eV. The atoms then rearrange, by 19.2 amu^½ Å in mass-weighted distance, and give 0.65 eV to phonons, so the emission peaks at 0.97 eV. Of that relaxation, 0.04 eV is the correction for the cell's size, mostly for the ions' polarisation beyond it. The motion and its forces are only those within the cell. An atom moves by 1.5 Å or more, so that distance is too long if a like site lies nearer. By the forces that set off that motion, the phonons' mean energy is 12 meV, and so the Huang–Rhys factor is 55. That makes the band 0.21 eV wide at half its height in the cold, and 0.44 eV at 300 K. The two states' parabolas cross 0.36 eV up, which is the classical barrier to capture without light. Any error in DD-RSH-CAM's gap passes into these energies. One pair of parabolas doesn't describe so long a move, so the phonons' energy, the Huang–Rhys factor and the barrier can't be trusted. This hybrid's light wasn't checked against measurement.", "That near the conduction-band bottom, and at so high a charge, (−1/−2) may not lie in the gap at all, given the error of the correction for the cell's size. Not every starting structure settled in the search for a distortion that traps an electron at a charge of +2, so a lower state at a charge of +1 may have been missed.", "The charge −1 is stable by only 0.05 eV, which is within this method's error, so it may not be stable at all."]}, "run_times": {"this_property": ["Our DFT code, r²SCAN DFPT permittivity and Born charges with their ground state (8 atoms, 245 k-points, 245-point k-mesh for the density and further k-points of its own for the field's response): 45 s on 16 vCPUs (AMD EPYC).", "Our DFT code, RPA@r²SCAN dielectric matrix at one q-point with its ground state (8 atoms, 4 k-points, 728 empty bands, 150 eV screening cutoff): 12 s on 16 vCPUs (AMD EPYC).", "Our DFT code, DD-RSH-CAM single point (8 atoms, 5×5×5 k-mesh): 60 s on 16 vCPUs (AMD EPYC).", "Our DFT code, DD-RSH-CAM's screened stand-in single point with band energies (8 atoms, 5×5×5 k-mesh, bands at 1 k-point): 94 s on 16 vCPUs (AMD EPYC).", "Our DFT code, r²SCAN single point (8 atoms, 75 k-points): 12 s on 4 vCPUs (Intel Xeon).", "Our DFT code, HSE06 single point with band energies (8 atoms, 5×5×5 k-mesh, bands at 1 k-point): 2.5 min on 16 vCPUs (Intel Xeon).", "Our DFT code, r²SCAN single point with band energies (8 atoms, 5×5×5 k-mesh, bands at 4 k-points): 17 s on 4 vCPUs (Intel Xeon).", "Our DFT code, r²SCAN DFPT Γ-point phonons, permittivity and Born charges with their ground state (8 atoms, 245 k-points, 245-point k-mesh for the density and further k-points of its own for the field's response): 2.4 min on 16 vCPUs (Intel Xeon).", "pydefect, finite-size charge corrections, 31 runs: 1 to 3 s each on 4 vCPUs, summing to 64 s.", "Its runs, timed or not, include those on the perfect crystal, and the semilocal search for the defect's structures."]}}